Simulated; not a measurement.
{"formula": "CuNiSnO4", "space_group": "Imma", "property": "relaxed structure and formation energy", "method": {"name": "r²SCAN+U (U = 2.4 eV on Ni)", "program": "dft", "known_error": "On oxides and halides with a U in our tests, it missed measured formation enthalpies by 0.03 eV per atom and volumes by 1% on average. Its competing phases and elements may have used any of our builds. Put on one zero, their energies agreed within 0.13 meV per atom in nine of ten, but about one magnetic run in fifty ended in another state."}, "notes": ["A learned potential took the relaxation's first steps, and DFT finished it. No distortion of lower symmetry was looked for, except any that an order of spins or orbitals brings, so the crystal may be unstable against one.", "The values with spin–orbit coupling rest on a further run, with no atom moved and the spins started along c. All the others leave it out.", "The hull is built from a list of measured and predicted phases of these elements, in the same method. Most of those were relaxed by a learned potential and then loosely by DFT, which in a few left the potential's cell as it was.", "The energies of the metals with a U, and of O₂, F₂ and Cl₂, each have a shift that is fitted to measured formation enthalpies.", "A label such as O1 counts that element's sites, in the structure's order.", "The formation energy is relative to fcc Cu, Ni's fitted energy, grey Sn and O₂'s fitted energy.", "Our list of phases has no other structure of this formula, so none was compared.", "r²SCAN binds monovalent Cu in oxides too weakly against divalent Cu and the metal, by about 0.1 eV for each Cu atom in our test against measurement. So it makes Cu₂O unstable against CuO and Cu, though the real one is stable.", "r²SCAN+U can choose the wrong magnetic order, or give one to a crystal that really has none."], "caution": "Some of these results are doubtful; see the notes after them.", "structure": {"cell": {"a": 5.949, "b": 6.109, "c": 8.759}, "sites": [["Cu", "4e", 0, 0.25, 0.6432], ["Ni", "4c", 0.25, 0.25, 0.25], ["Sn", "4a", 0, 0, 0], ["O", "8h", 0, 0.012, 0.2346], ["O", "8i", 0.2357, 0.25, 0.0125]], "relaxed_in": "r²SCAN+U (U = 2.4 eV on Ni)", "before_relaxation": {"source": "a calculated one from the Alexandria database", "space_group": "Imma", "cell": {"a": 6.031, "b": 6.262, "c": 8.686}, "sites": [["Cu", "4e", 0, 0.25, 0.6405], ["Ni", "4c", 0.25, 0.25, 0.25], ["Sn", "4a", 0, 0, 0], ["O", "8h", 0, 0.0209, 0.2386], ["O", "8i", 0.2352, 0.25, 0.0072]]}}, "values": {"formation_energy_eV_per_atom": -1.335, "energy_above_hull_meV_per_atom": 102, "band_gap_eV": 0.06, "gap_is_direct": false, "least_direct_gap_eV": 0.09, "density_g_per_cm3": 6.36, "volume_Å3_per_atom": 11.37, "magnetic_order": "ferrimagnetic", "kind_of_order_is_decided_in_this_method": false, "net_moment_μB_per_formula_unit": 1.0, "formation_energy_with_spin_orbit_eV_per_atom": -1.332, "band_gap_with_spin_orbit_eV": 0.06, "dimensions_of_bonding": 3, "is_polar": false, "nearest_neighbours_Å": {"Cu–O": 1.93, "Sn–O": 2.06, "Ni–O": 2.08}, "neighbours": {"Cu": "4 O (2 at 1.93 and 2 at 2.08 Å) [CuO₄ tetrahedron, angles 98 to 112°]", "Ni": "6 O at 2.08 Å [NiO₆ octahedron, angles 85 to 95°]", "Sn": "6 O (2 at 2.06 and 4 at 2.08 Å) [SnO₆ octahedron, angles 85 to 95°]", "O1": "1 Cu at 1.93 Å, 1 Sn at 2.06 Å and 2 Ni at 2.08 Å", "O2": "2 Sn at 2.08 Å, 1 Cu at 2.08 Å and 1 Ni at 2.08 Å"}, "shortest_distances_of_other_pairs_Å": {"Ni–Ni": 2.97, "Sn–Sn": 3.05, "Ni–Sn": 3.06, "Cu–Sn": 3.48, "Cu–Cu": 3.51, "Cu–Ni": 3.52}, "lowest_mixture_of_other_formulas": [{"formula": "SnO2", "space_group": "P4_2/mnm", "share_of_atoms": 0.429, "formation_energy_eV_per_atom": -1.968, "structure_is_from": "the Materials Project"}, {"formula": "CuO", "space_group": "C2/c", "share_of_atoms": 0.286, "formation_energy_eV_per_atom": -0.845, "structure_is_from": "the Materials Project"}, {"formula": "NiO", "space_group": "Fm-3m", "share_of_atoms": 0.286, "formation_energy_eV_per_atom": -1.234, "structure_is_from": "the Materials Project"}], "energy_above_that_mixture_meV_per_atom": 102}, "notes_on_the_results": {"notes": ["Through its 4 O, Cu shares corners with 6 Ni and 6 Sn. Through its 6 O, Ni shares edges with 2 Ni and 4 Sn, and corners with 6 Cu. Through its 6 O, Sn shares edges with 4 Ni and 2 Sn, and corners with 6 Cu.", "The magnetic order is undecided, since the lowest states are too close to rank with confidence.", "Occupations of the d shells' natural orbitals, out of 1 for each spin, with U = 2.4 eV on Ni: Ni, majority 1.00 × 3, 0.98 × 2 and minority 1.00 × 3, 0.16, 0.15.", "The electrons with a U may settle in several states, and this is the lowest that a search found in this cell.", "The band gap is indirect, from the zone-boundary point k = (0, 0.5, 0.5) to a point near k = (0, 0.5, 0). Both edges of the gap belong to the majority spin. The least direct gap within one spin lies at a point near k = (0, 0.5, 0). Here k is in the reciprocal axes of the conventional cell.", "Spin–orbit coupling changes the gap by at most a third, and on average narrows the direct gaps by under a third of the least one, so the bands are taken not to be inverted by it.", "The crystal has moments on Cu, which has no U, and in our tests on such compounds so narrow a gap in r²SCAN+U was typically a seventh of HSE06's."]}, "run_times": {"relaxation_and_ground_state": ["The learned potential PET-OMat, first guess at the structure, which DFT may not use (14 atoms): 12 s on 4 vCPUs (AMD EPYC).", "r²SCAN+U single point, 16 runs (14 atoms): from 12 s (45 k-points, spin-polarised, light settings) to 35 s (192 k-points, spin-polarised, light settings) on 4 vCPUs (AMD EPYC), summing to 5.9 min.", "r²SCAN+U single point, 22 runs (spin-polarised): from 12 s (28 atoms, 90 k-points, light settings) to 44 s (28 atoms, 108 k-points, light settings) on 16 vCPUs (AMD EPYC), summing to 8.2 min.", "r²SCAN+U search for the lowest filling of the orbitals, 2 runs (14 atoms, 16 k-points, spin-polarised, light settings): 11 to 92 s each on 4 vCPUs (AMD EPYC).", "r²SCAN+U relaxation, 5 runs (spin-polarised): from 16 s (14 atoms, 288 k-points, 8 steps) to 44 s (28 atoms, 72 k-points, 7 steps) on 16 vCPUs (AMD EPYC), summing to 2.5 min.", "r²SCAN+U single point with band energies, 3 runs (14 atoms, spin-polarised): from 14 s (180 k-points, bands at 18 k-points) to 30 s (576 k-points, bands at 226 k-points) on 16 vCPUs (AMD EPYC), summing to 67 s.", "r²SCAN+U+SOC single point with band energies, 2 runs (14 atoms, 180 k-points): 31 s (bands at 18 k-points) and 34 s (with a search for the band edges over many further k-points) on 16 vCPUs (AMD EPYC).", "Together these used 4.0 vCPU-hours."]}}